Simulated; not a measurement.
{"material": "amorphous Ti₃₆Hf₃₂Nb₃₂ oxide", "family": "optical oxide films and glasses", "design": {"base": "Ti", "second": "Nb", "second_percent": 32, "third": "Hf", "third_percent": 32, "fourth": null, "fourth_percent": 0}, "nominal_atomic_percent": {"Hf": 10.13, "Nb": 10.13, "O": 68.35, "Ti": 11.39}, "method": "One cell of this glass, which learned potentials quenched from the melt and DFT then relaxed. One cell's values scatter about the glass's. Springs kept the hot anions from pairing. So fast a quench leaves more disorder than a real glass has, and the composition may really crystallise or unmix. VASP then calculated the cells in r²SCAN+rVV10 at one k-point, without spin. A cell counts as relaxed if no force is over 0.15 eV/Å. A learned potential proposes how the ions follow a strain or a field, and directions in which it slides are pinned. That can leave one cell's modulus a fifth too high. The moduli are Voigt's averages, an upper bound. Neighbours are counted within 1.32 times the cation's usual distance to its three nearest anions, and their means are over the cations. The mean bond length averages each kind of bond's median. The formation energy is from the elements' crystals and molecules, whose runs had their own cutoff and k-meshes, with no correction. The electrons' responses are plain r²SCAN's. The spectrum is of independent electrons on a finer mesh, with the empty bands raised by HSE06's shift. Tauc's line is fitted where α is 30,000 to 200,000 per cm, and no gap is given where it ends well below the cells' lowest transitions. The index is at 633 nm, from ε∞ in a finite field, with that spectrum's dispersion.", "check_against_measurements": {"summary": "Against measurements on dense films and bulk glasses of oxides and oxynitrides, this method's mean error, and its root-mean-square error in a change, were: density 1% low and 5% (45 cases); Young's modulus 18% low and 21% (29 cases); index 1% high and 3% (34 cases); dielectric constant κ 3% low and 37% (76 cases); Tauc gap 13% low and 23% (31 cases, and 1 with no value). Over amorphous materials of all sorts, they were 1% high and 2% for 50 bond lengths, and 1% high and 13% for 53 coordination numbers. No formation energy or thermal conductivity was compared.", "properties": {"density": {"bar": "met", "least_change_taken_as_resolved": "12%"}, "Young's modulus": {"bar": "missed, with an error in a change of 21% (23% among films), against a bar of 11% and 64% for predicting no change", "least_change_taken_as_resolved": "26%"}, "refractive index": {"bar": "missed, with an error in a change of 4.1% among films, against a bar of 3.5% and 19% for predicting no change", "least_change_taken_as_resolved": "7%"}, "dielectric constant κ": {"bar": "missed, with an error in a change of 37% (45% among films), against a bar of 15% and 90% for predicting no change", "least_change_taken_as_resolved": "57%"}, "Tauc gap": {"bar": "missed, with an error in a change of 23%, against a bar of 9% and 39% for predicting no change", "least_change_taken_as_resolved": "26%"}, "mean bond length": {"bar": "missed, with an error in a change of 2.7% among films, against a bar of 2% and 22% for predicting no change", "least_change_taken_as_resolved": "4%"}, "mean coordination number": {"bar": "missed, with an error in a change of 13% (15% among films), against a bar of 10% and 69% for predicting no change", "least_change_taken_as_resolved": "17%"}}}, "atoms_in_the_cell": {"Hf": 10, "Nb": 10, "O": 67, "Ti": 11}, "density_g_per_cm3": 5.866, "youngs_modulus_gpa": 88.743, "mean_coordination": 5.903, "mean_bond_length_angstrom": 2.003, "formation_energy_ev_per_atom": -3.267, "static_dielectric_constant": 28.657, "refractive_index": 2.254, "tauc_gap_ev": 4.193, "bulk_modulus_gpa": 57.454, "shear_modulus_gpa": 35.71, "electronic_dielectric_constant": 4.832, "hse06_gap_between_levels_at_gamma_ev": 4.137, "failures": [], "structure_from_the_learned_potential": {"cubic_cell_side_angstrom": 10.7, "positions_angstrom": {"Hf": [[7.793, 0.624, 5.754], [8.395, 8.428, 0.585], [6.964, 3.191, 8.062], [0.66, 10.637, 6.56], [5.552, 6.966, 1.406], [1.392, 1.899, 3.834], [9.293, 7.799, 4.715], [10.148, 10.265, 2.822], [4.507, 3.758, 10.024], [7.996, 9.188, 8.003]], "Nb": [[10.404, 2.357, 8.953], [5.095, 6.58, 7.829], [0.324, 7.763, 9.151], [3.249, 9.389, 2.754], [2.195, 7.849, 5.987], [3.764, 8.921, 10.243], [6.357, 5.705, 4.628], [0.852, 5.102, 3.731], [7.606, 1.048, 10.519], [3.557, 2.535, 6.588]], "O": [[7.426, 6.648, 0.548], [2.106, 3.759, 4.076], [6.876, 8.443, 2.194], [2.44, 9.73, 6.662], [5.471, 8.439, 10.695], [10.341, 8.766, 0.178], [6.841, 0.946, 3.98], [5.532, 4.811, 8.437], [2.875, 0.867, 2.984], [9.855, 5.9, 4.437], [9.422, 1.022, 9.899], [1.333, 6.633, 2.709], [8.732, 7.776, 6.662], [4.175, 9.993, 8.747], [1.75, 6.091, 5.356], [5.134, 2.549, 2.748], [2.764, 4.22, 7.135], [0.053, 1.412, 2.292], [2.85, 4.743, 10.431], [0.099, 4.156, 6.136], [1.917, 8.226, 10.359], [7.077, 1.225, 8.709], [0.858, 4.304, 1.862], [8.48, 10.366, 1.573], [4.014, 7.068, 9.192], [7.379, 7.187, 4.531], [4.512, 2.554, 8.244], [0.438, 8.52, 5.521], [10.659, 3.033, 0.084], [9.143, 2.066, 5.382], [4.219, 8.01, 6.636], [7.254, 3.999, 4.176], [9.784, 8.132, 2.496], [4.978, 10.075, 3.071], [5.294, 6.049, 3.193], [1.295, 9.425, 2.29], [4.537, 3.286, 5.227], [3.657, 7.882, 1.667], [7.956, 4.939, 6.534], [3.511, 10.304, 0.811], [6.606, 3.059, 10.204], [0.362, 6.306, 0.088], [5.173, 5.762, 6.007], [10.329, 6.161, 7.989], [4.358, 0.742, 6.134], [6.145, 0.537, 1.155], [0.344, 0.245, 4.545], [8.324, 2.188, 1.239], [9.189, 10.475, 6.951], [6.507, 9.896, 6.784], [3.86, 2.217, 0.375], [5.521, 5.076, 0.602], [8.948, 7.69, 9.254], [0.783, 4.089, 8.82], [1.81, 7.009, 7.743], [6.729, 7.372, 8.113], [3.026, 8.431, 4.309], [10.189, 3.522, 3.677], [8.736, 4.64, 1.457], [0.871, 1.237, 8.114], [6.689, 2.27, 6.248], [8.57, 9.818, 4.195], [8.067, 4.936, 9.201], [1.925, 1.687, 5.861], [8.983, 2.858, 7.9], [7.632, 9.763, 9.945], [0.299, 9.25, 8.182]], "Ti": [[9.784, 3.11, 1.77], [9.194, 3.826, 5.337], [7.447, 4.775, 0.241], [6.855, 10.218, 2.654], [4.498, 9.899, 6.971], [4.369, 1.234, 1.711], [6.002, 2.61, 4.301], [0.771, 7.78, 1.408], [1.105, 4.631, 0.027], [1.208, 5.122, 7.226], [8.527, 6.191, 7.853]]}}, "structure_relaxed_by_dft": {"cubic_cell_side_angstrom": 10.687, "positions_angstrom": {"Hf": [[7.787, 0.585, 5.719], [8.361, 8.399, 0.595], [6.926, 3.174, 8.019], [0.638, 10.645, 6.534], [5.529, 6.919, 1.413], [1.357, 1.92, 3.825], [9.272, 7.794, 4.723], [10.134, 10.253, 2.807], [4.507, 3.754, 9.992], [8.013, 9.18, 8.001]], "Nb": [[10.378, 2.386, 8.915], [5.083, 6.574, 7.832], [0.323, 7.749, 9.148], [3.227, 9.392, 2.742], [2.196, 7.873, 5.995], [3.776, 8.909, 10.226], [6.368, 5.686, 4.674], [0.844, 5.102, 3.761], [7.579, 1.056, 10.481], [3.561, 2.549, 6.536]], "O": [[7.402, 6.605, 0.567], [2.106, 3.772, 4.123], [6.855, 8.417, 2.194], [2.419, 9.732, 6.689], [5.473, 8.444, 0.026], [10.315, 8.744, 0.184], [6.86, 0.951, 3.934], [5.55, 4.819, 8.445], [2.852, 0.899, 2.953], [9.842, 5.896, 4.453], [9.382, 1.044, 9.84], [1.312, 6.615, 2.71], [8.736, 7.762, 6.678], [4.205, 10.001, 8.744], [1.724, 6.091, 5.392], [5.149, 2.556, 2.699], [2.769, 4.207, 7.139], [0.017, 1.417, 2.292], [2.848, 4.735, 10.431], [0.082, 4.151, 6.156], [1.918, 8.239, 10.352], [7.062, 1.209, 8.658], [0.859, 4.256, 1.879], [8.452, 10.36, 1.564], [4.027, 7.047, 9.23], [7.353, 7.194, 4.577], [4.568, 2.57, 8.176], [0.426, 8.515, 5.536], [10.635, 3.023, 0.077], [9.207, 1.982, 5.361], [4.208, 8.02, 6.652], [7.276, 3.997, 4.159], [9.762, 8.125, 2.499], [4.957, 10.086, 3.081], [5.334, 6.009, 3.202], [1.291, 9.418, 2.261], [4.571, 3.302, 5.19], [3.64, 7.865, 1.677], [7.894, 4.942, 6.529], [3.514, 10.286, 0.823], [6.586, 3.028, 10.168], [0.386, 6.294, 0.087], [5.136, 5.757, 6.018], [10.312, 6.16, 7.985], [4.36, 0.751, 6.112], [6.115, 0.523, 1.133], [0.391, 0.213, 4.51], [8.282, 2.246, 1.197], [9.19, 10.467, 6.937], [6.516, 9.88, 6.775], [3.833, 2.2, 0.324], [5.516, 5.038, 0.596], [8.921, 7.662, 9.262], [0.776, 4.099, 8.813], [1.826, 6.99, 7.763], [6.72, 7.367, 8.105], [2.999, 8.445, 4.316], [10.194, 3.507, 3.705], [8.793, 4.692, 1.471], [0.861, 1.262, 8.091], [6.729, 2.266, 6.19], [8.578, 9.802, 4.207], [8.068, 4.919, 9.219], [1.919, 1.691, 5.841], [8.962, 2.882, 7.828], [7.618, 9.743, 9.936], [0.28, 9.229, 8.169]], "Ti": [[9.774, 3.12, 1.77], [9.173, 3.751, 5.392], [7.46, 4.726, 0.274], [6.82, 10.202, 2.627], [4.518, 9.902, 6.968], [4.341, 1.245, 1.687], [6.021, 2.61, 4.254], [0.766, 7.764, 1.406], [1.107, 4.609, 0.039], [1.22, 5.144, 7.218], [8.506, 6.177, 7.867]]}}, "run_times": ["melt and quench on the learned potential PET-MAD-S 1.6 (with VASP's single points, to correct its pressure), 6 runs (98 to 101 atoms): 7,208 to 10,035 s each on 4 vCPUs (AMD EPYC).", "r²SCAN+rVV10 relaxation in VASP, 6 runs (98 to 101 atoms): 419 to 1,645 s each on 16 vCPUs (AMD EPYC, Intel Xeon).", "r²SCAN response to a field in VASP, 4 runs (98 to 101 atoms): 1,884 to 4,020 s each on 16 vCPUs (AMD EPYC).", "r²SCAN+rVV10 force constants in VASP, 4 runs (98 to 101 atoms): 965 to 1,736 s each on 16 vCPUs (AMD EPYC).", "r²SCAN+rVV10 elastic constants in VASP, 5 runs (98 to 101 atoms): 1,101 to 1,565 s each on 16 vCPUs (AMD EPYC).", "HSE06 levels in VASP, 4 runs (98 to 101 atoms): 274 to 378 s each on 16 vCPUs (AMD EPYC).", "r²SCAN optical spectrum in VASP, 4 runs (98 to 101 atoms): 695 to 952 s each on 16 vCPUs (AMD EPYC, Intel Xeon).", "r²SCAN+rVV10 elastic constants in VASP, with no result: 2,477 s on 16 vCPUs (AMD EPYC)."]}